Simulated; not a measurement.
{"formula": "Ni2Ru3Ir6", "space_group": "P-1", "property": "Bader charges", "method": {"name": "r²SCAN, with Bader's analysis of the density", "program": "our DFT code", "known_error": "In our tests on over 100 crystals, our DFT code's and VASP's mean charges of an element differed by 0.01 e in the median, and by about 0.3 e at most, in perchlorates, where our DFT code's match a calculation with all the electrons."}, "notes": ["Sites are numbered by element in the order of the structure's list, and are given only where an element's atoms differ by 0.05 e or more.", "A Bader charge is not an oxidation state: in a salt it's usually smaller, and in an alloy it also counts how the atoms share the space.", "Our own script averages the atoms' charges, and gives any maximum of the density on a bond between two like atoms of a non-metal or metalloid to those atoms.", "Electrons between the atoms, as in an electride, count as an atom's unless the density has a maximum there.", "The values leave out spin–orbit coupling."], "structure": {"cell": {"a": 4.643, "b": 5.946, "c": 5.953, "alpha": 107.23, "beta": 104.95, "gamma": 97.44}, "sites": [["Ni", "2i", 0.2677, 0.4515, 0.0869], ["Ru", "1a", 0, 0, 0], ["Ru", "2i", 0.0882, 0.8177, 0.3682], ["Ir", "2i", 0.1822, 0.6334, 0.7331], ["Ir", "2i", 0.363, 0.2734, 0.4504], ["Ir", "2i", 0.4555, 0.0929, 0.8161]], "relaxed_in": "r²SCAN", "starting_structure": "a calculated one from the Alexandria database"}, "values": {"mean_charges_e": {"Ni": 0.23, "Ru": 0.25, "Ir": -0.2}, "charges_of_unlike_sites_e": {"Ir1": -0.21, "Ir2": -0.17, "Ir3": -0.23}, "mean_basin_volumes_Å3": {"Ni": 10.2, "Ru": 12.8, "Ir": 14.8}}, "ground_state": {"method": "r²SCAN", "program": "our DFT code", "energy_above_hull_meV_per_atom": 58, "magnetic_order": "none"}, "run_times": {"this_property": ["Our DFT code, r²SCAN single point with Bader charges (11 atoms, 630 k-points): 57 s on 16 vCPUs (Intel Xeon)."]}}